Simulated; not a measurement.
{"formula": "Pb2NbO2(SeO3)2Cl", "space_group": "P2_1", "property": "piezoelectric response", "method": {"name": "r²SCAN, from the Berry phases and stresses of strained cells, the Born charges and the vibrations at Γ, at 0 K", "program": "dft", "known_error": "In our tests of r²SCAN on three crystals like wurtzite, d₃₃ was 2 to 20% from the measured one, and a soft crystal's coefficients, or those whose electrons' and atoms' parts largely cancel, can be much further off."}, "notes": ["The coefficients are the independent ones of one domain, in Voigt's notation, with x along a and y in the plane of a and b. e is for a held strain, and d for a free crystal. Both change sign in the inverted crystal.", "The values leave out spin–orbit coupling.", "The remaining notes are on the crystal's structure and ground state.", "The gap in r²SCAN is typically 20 to 30% too narrow, by our tests."], "structure": {"cell": {"a": 8.656, "b": 5.429, "c": 10.803, "beta": 112.31}, "sites": [["Pb", "2a", 0.1837, 0, 0.202], ["Pb", "2a", 0.3122, 0.4523, 0.5213], ["Nb", "2a", 0.342, 0.4465, 0.9302], ["Se", "2a", 0.1142, 0.9479, 0.7932], ["Se", "2a", 0.483, 0.4443, 0.2715], ["Cl", "2a", 0.1421, 0.9306, 0.4523], ["O", "2a", 0.0918, 0.3998, 0.2654], ["O", "2a", 0.1262, 0.2184, 0.8807], ["O", "2a", 0.1759, 0.7344, 0.923], ["O", "2a", 0.3185, 0.3815, 0.1267], ["O", "2a", 0.3289, 0.505, 0.7648], ["O", "2a", 0.421, 0.6967, 0.3339], ["O", "2a", 0.4383, 0.2198, 0.3672], ["O", "2a", 0.4695, 0.1415, 0.9637]], "relaxed_in": "r²SCAN", "starting_structure": "a measured one from the Crystallography Open Database"}, "values": {"largest_longitudinal_e_C_per_m2": 1.04, "largest_longitudinal_d_pC_per_N": 10.0, "largest_shear_d_pC_per_N": 11.1, "size_of_hydrostatic_d_pC_per_N": 11.1, "largest_longitudinal_g_mV_m_per_N": 36.8, "largest_thickness_coupling_k2_percent": 3.9, "largest_shear_thickness_coupling_k2_percent": 0.9, "largest_clamped_film_e31f_C_per_m2": 0.36, "largest_harvesting_figure_GPa": 0.82, "e_C_per_m2": {"e14": 0.2, "e16": 0.18, "e21": 0.25, "e22": 1.03, "e23": 0.45, "e25": 0.15, "e34": 0.04, "e36": 0.07}, "d_pC_per_N": {"d14": 6.7, "d16": 3.8, "d21": -3.0, "d22": 10.0, "d23": 4.1, "d25": 5.3, "d34": 0.8, "d36": 2.2}, "elastic_constants_GPa": {"C11": 38.7, "C12": 23.0, "C13": 24.5, "C22": 101, "C23": 15.4, "C33": 94.6, "C44": 25.0, "C55": 24.2, "C66": 28.9, "C15": 6.7, "C25": 5.5, "C35": -3.3, "C46": 10.0}}, "ground_state": {"method": "r²SCAN", "program": "dft", "energy_above_hull_meV_per_atom": 0, "magnetic_order": "none"}, "notes_on_the_results": {"notes": ["The longitudinal e is largest in size along b, at +1.04 C/m². Of that, −0.14 comes from the electrons with the atoms held, and +1.18 from the atoms' shifts.", "A plate's most nearly longitudinal thickness vibration has a coupling k² of up to 3.9%, with the plate's normal along b. Along it, the static permittivity with the cell held is 29.2, and the stiffness against stretching is 101 GPa. A shear thickness vibration's k² is up to 0.9%, with the normal along (x, y, z) = (0.94, 0.00, 0.33). Its motion is along (x, y, z) = (0.00, 1.00, 0.00), with an e of 0.25 C/m² in size and a stiffness at zero field of 34.7 GPa. The static permittivity along that normal is 21.1.", "In a film that its substrate holds in the plane, the transverse coefficient e₃₁,f, which is the charge on its faces for a stretch in the plane, is up to 0.36 C/m² in size, with the film's normal along (x, y, z) = (−0.44, 0.74, 0.51). With that normal, e₃₁,f is +0.36 C/m² for a stretch along (x, y, z) = (0.16, −0.49, 0.86), against +0.06 for one across that. Of the +0.36, +0.02 comes from the electrons with the atoms held, and +0.34 from the atoms' shifts, to which the vibration at 185 cm⁻¹ (57% O and 33% Nb, by kinetic energy) gives +0.19. The harvesting figure e₃₁,f²/ε is up to 0.82 GPa, with the normal along (x, y, z) = (−0.68, 0.40, 0.61), where e₃₁,f is 0.34 C/m² in size and the film's relative permittivity is 16.1.", "In size, the largest longitudinal d is 10.0 pC/N, along b. The largest voltage coefficient g of a plate with electrodes on its faces, which is d over the free crystal's permittivity, both along its normal, is 36.8 mV m/N, along b. The largest shear coefficient of any cut is 11.1 pC/N in size, with the field along (x, y, z) = (0.63, 0.78, −0.07), and the shear in a plane that contains the field. The hydrostatic coefficient, which is the polarisation that an equal pressure on all sides gives, is 11.1 pC/N in size. For a field along the polar axis, in whichever sense gives the larger result, the least of the three principal strain coefficients is −3.9 pC/N."]}, "run_times": {"this_property": ["r²SCAN DFPT Γ-point phonons, permittivity and Born charges with their ground state (28 atoms, 36 k-points, further k-points of its own for the field's response): 2.9 min on 16 vCPUs (AMD EPYC).", "r²SCAN single point with Berry-phase polarisation, 9 runs (28 atoms, 45 k-points): 15 to 50 s each on 16 vCPUs, summing to 4.5 min.", "Together these used 2.0 vCPU-hours."]}}